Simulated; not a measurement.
{"formula": "SrMnTaO5", "space_group": "C2/c", "property": "lattice thermal conductivity", "of": {"temperature_K": 300}, "method": {"name": "harmonic phonons by finite displacements in r²SCAN+U", "program": "Our DFT code for the forces and phonopy 4.13 for the interpolation, with our own scripts for the force constants and sums", "known_error": "In our tests of r²SCAN, 11 of 136 crystals with a measured structure had an imaginary mode, and in 7 crystals whose lowest mode was at 20i to 73i cm⁻¹, VASP's lay within 9 cm⁻¹ of it."}, "notes": ["Wavevectors q are in the reciprocal axes of the conventional cell. After ≡ comes the shortest equivalent one.", "The values leave out spin–orbit coupling.", "The remaining notes are on the crystal's structure and ground state.", "In our tests on oxides, the gap in r²SCAN with a U missed measured ones by 0.5 eV on average, and was about as often too wide as too narrow.", "r²SCAN+U can choose the wrong magnetic order, or give one to a crystal that really has none."], "caution": "Some of these results are doubtful; see the notes after them.", "structure": {"cell": {"a": 6.428, "b": 9.524, "c": 7.488, "beta": 110.08}, "sites": [["Sr", "4e", 0, 0.3253, 0.25], ["Mn", "4e", 0, 0.6728, 0.25], ["Ta", "4a", 0, 0, 0], ["O", "4e", 0, 0.0629, 0.25], ["O", "8f", 0.0693, 0.1986, 0.5877], ["O", "8f", 0.1791, 0.4575, 0.9243]], "relaxed_in": "r²SCAN+U (U = 1.7 eV on Mn)", "starting_structure": "a calculated one from the Alexandria database"}, "values": {"conductivity_W_per_m_K": null}, "ground_state": {"method": "r²SCAN+U", "program": "our DFT code", "energy_above_hull_meV_per_atom": 100, "magnetic_order": "antiferromagnetic"}, "notes_on_the_results": {"notes": ["No conductivity was calculated, since the Boltzmann equation needs every phonon to be real.", "There are imaginary modes at 1 of the 6 wavevectors that were calculated. The lowest calculated mode is 25i cm⁻¹ at the zone-boundary point q = (1, 0, 0) ≡ (0, 1, 0). It has 67% of its kinetic energy on Sr, 17% on Mn and 16% on O. Sr moves furthest. So the crystal would probably distort at 0 K, unless zero-point motion prevents it. Heat can make such a structure stable, which harmonic phonons can't show."]}, "run_times": {"this_property": ["Our DFT code, r²SCAN+U single point, 122 runs (spin-polarised): from 21 s (16 atoms, 128 k-points) to 75 s (32 atoms, 64 k-points) on 16 vCPUs, summing to 97 min.", "Our DFT code, PBEsol+U single point, 4 runs (16 atoms, spin-polarised): from 10 s (24 k-points, light settings) to 23 s (45 k-points) on 4 vCPUs (AMD EPYC), summing to 67 s.", "Our DFT code, PBEsol+U single point (16 atoms, 192 k-points, spin-polarised): 17 s on 16 vCPUs (AMD EPYC).", "Our DFT code, PBEsol+U search for the lowest filling of the orbitals, 2 runs (16 atoms, 12 k-points, spin-polarised, light settings): 9 to 12 s each on 4 vCPUs (AMD EPYC).", "Our DFT code, PBEsol+U relaxation (16 atoms, 45 k-points, spin-polarised, 6 steps): 13 s on 16 vCPUs (AMD EPYC).", "Our DFT code, PBEsol+U single point with band energies, 3 runs (16 atoms, 192 k-points, spin-polarised): from 13 s (bands at 10 k-points) to 29 s (bands at 118 k-points) on 16 vCPUs (AMD EPYC), summing to 62 s.", "Our DFT code, PBEsol+U DFPT permittivity and Born charges with their ground state (16 atoms, 120 k-points, further k-points of its own for the field's response, spin-polarised): 63 s on 16 vCPUs (AMD EPYC).", "phonopy, phonon spectrum and thermal properties from given force constants (16 atoms): 13 s on 4 vCPUs (Intel Xeon).", "phonopy, phonon density of states from given force constants (16 atoms): 5 s on 4 vCPUs (Intel Xeon).", "Together these used 27 vCPU-hours."]}}